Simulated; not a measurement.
{"formula": "Hg4TeSe2S", "space_group": "I-42m", "property": "Seebeck coefficient against doping and temperature", "of": {"carriers": "electrons"}, "method": {"name": "Boltzmann equation at a constant relaxation time, on HSE06's bands with spin–orbit coupling, as our own script fitted them to its levels and r²SCAN's", "program": "The DFT code and BoltzTraP2 26.3.1", "known_error": "In our tests on five undoped semimetals at 300 K, it had the wrong sign in two, and missed the measured coefficients by 8 to 79 μV/K, while it gave another, Fe₂VAl, a false gap of about 1 eV. In later tests with the DFT code on ScAs and WSi₂, whose bands overlap by over 1 eV, it had the right signs, and missed their small coefficients by up to 7 μV/K. In our tests on 16 doped crystals with gaps under 1 eV in r²SCAN, it missed 66 measured coefficients by 20 μV/K in the median, and nine in ten by under 70."}, "notes": ["BoltzTraP2 interpolated the bands from 183 k-points that symmetry leaves distinct, and misses further points near the edges by about 1 meV.", "The undoped values hang on the gap, and the coefficient above all on the assumption that electrons and holes have the same relaxation time.", "Each mass is that of one parabolic band with as many electrons and the same conductivity or Seebeck coefficient. Those are of the electrons alone, and count the undoped crystal's own among them.", "The values without an axis are for grains of all orientations side by side.", "While one sign of carrier conducts, the coefficient depends on how the relaxation time changes with energy, and not on its length. The second set of values has scattering in proportion to the density of states, which in doped crystals missed measurements by more, nearly always falling short, and sometimes had the wrong sign.", "Doping only moves the Fermi level in the static crystal's bands, which is crude at 10²¹ per cm³. Phonon drag and polarons are left out, and whether the crystal can be so doped or so heated isn't calculated."], "caution": "Some of these results are doubtful; see the notes after them.", "values": {"net_doping_per_cm3": [1e+18, 1e+19, 1e+20, 1e+21], "seebeck_coefficient_microvolt_per_K": {"300 K": [-92, -43, null, null], "600 K": [-73, -80, null, null], "900 K": [-63, -86, null, null]}, "seebeck_coefficient_with_scattering_by_density_of_states_microvolt_per_K": {"300 K": [-75, -9, null, null], "600 K": [-64, -25, null, null], "900 K": [-57, -37, null, null]}, "seebeck_coefficient_by_axis_microvolt_per_K": {"a": {"300 K": [-96, -45, null, null], "600 K": [-73, -82, null, null], "900 K": [-63, -88, null, null]}, "c": {"300 K": [-86, -40, null, null], "600 K": [-73, -75, null, null], "900 K": [-64, -83, null, null]}}, "conductivity_over_relaxation_time_1e18_per_ohm_m_s": {"300 K": [0.67, 3.1, null, null], "600 K": [1.5, 3.1, null, null], "900 K": [2.7, 3.6, null, null]}, "conductivity_over_relaxation_time_by_axis_1e18_per_ohm_m_s": {"a": {"300 K": [0.57, 2.9, null, null], "600 K": [1.4, 2.9, null, null], "900 K": [2.6, 3.4, null, null]}, "c": {"300 K": [0.85, 3.5, null, null], "600 K": [1.8, 3.4, null, null], "900 K": [3.0, 4.0, null, null]}}, "undoped_seebeck_coefficient_microvolt_per_K": {"300 K": -76, "600 K": -65, "900 K": -59}, "undoped_seebeck_coefficient_with_scattering_by_density_of_states_microvolt_per_K": {"300 K": -104, "600 K": -70, "900 K": -59}, "undoped_seebeck_coefficient_by_axis_microvolt_per_K": {"a": {"300 K": -74, "600 K": -64, "900 K": -58}, "c": {"300 K": -80, "600 K": -67, "900 K": -60}}, "undoped_conductivity_over_relaxation_time_1e18_per_ohm_m_s": {"300 K": 0.49, "600 K": 1.4, "900 K": 2.7}, "undoped_conductivity_over_relaxation_time_by_axis_1e18_per_ohm_m_s": {"a": {"300 K": 0.42, "600 K": 1.3, "900 K": 2.5}, "c": {"300 K": 0.63, "600 K": 1.7, "900 K": 3.0}}, "undoped_carriers_of_each_sign_per_cm3": {"300 K": 9.1e+17, "600 K": 3.5e+18, "900 K": 8e+18}, "fermi_level_above_the_conduction_band_bottom_eV": {"300 K": [0.06, 0.23, null, null], "600 K": [0.11, 0.22, null, null], "900 K": [0.16, 0.23, null, null]}, "conductivity_mass_in_electron_masses": {"300 K": [0.061, 0.091, null, null], "600 K": [0.079, 0.096, null, null], "900 K": [0.099, 0.11, null, null]}, "seebeck_mass_in_electron_masses": {"300 K": [0.054, 0.067, null, null], "600 K": [0.061, 0.07, null, null], "900 K": [0.072, 0.076, null, null]}, "highest_power_factor_over_relaxation_time_1e10_W_per_m_K2_s": {"300 K": 0.67, "600 K": 2.0, "900 K": 3.9}, "doping_at_that_power_factor_per_cm3": {"300 K": 2e+18, "600 K": 1e+19, "900 K": 4e+19}, "seebeck_coefficient_at_that_power_factor_microvolt_per_K": {"300 K": -80, "600 K": -71, "900 K": -69}, "gap_of_these_bands_eV": 0.03}, "structure": {"cell": {"a": 6.181, "c": 12.323}, "sites": [["Hg", "8i", 0.2331, 0.2331, 0.374], ["Te", "2a", 0, 0, 0], ["Se", "4d", 0, 0.5, 0.25], ["S", "2b", 0, 0, 0.5]], "relaxed_in": "r²SCAN+rVV10", "starting_structure": "a calculated one from the Alexandria database"}, "ground_state": {"method": "r²SCAN+rVV10", "program": "dft", "energy_above_hull_meV_per_atom": 30, "magnetic_order": "none"}, "notes_on_the_results": {"notes": ["The bands are r²SCAN's, corrected by a fit to HSE06's own levels at 47 k-points. Near the edges the fit misses a point that is left out of it by about 14 meV, on average.", "The bands have a gap of 0.03 eV, against a gap of 0.01 eV in r²SCAN with spin–orbit coupling. A narrow gap or an overlap can change much with the method, and these results with it. HSE06 was made self-consistent on a thin k-mesh, which can widen a narrow gap by about 0.05 eV.", "Within 0.3 eV of their bottom, the conduction bands have minima at Γ (one valley). Near the valence band's top the fit misses one of HSE06's own levels by 69 meV.", "If the real crystal has a gap, even HSE06 may leave it too narrow or closed, since the structure was relaxed without one, which can move the bonds that set it.", "The undoped crystal's own electrons and holes change the coefficient by 10 μV/K or more up to 10¹⁸ per cm³ at 300 K, up to 10¹⁸ at 600 K and up to 10¹⁹ at 900 K, and the second set's often at heavier doping and lower temperature too. Those values hang on the gap, and on giving electrons and holes the same relaxation time.", "A null Seebeck coefficient at one doping is where the Fermi level would lie over 0.5 eV beyond the gap, which wasn't calculated.", "The highest power factor is sought among the dopings of 10¹⁷ to 10²¹ per cm³ that give the coefficient the carriers' own sign, and leave the Fermi level within 0.5 eV of the gap. At 300, 600 and 900 K its coefficient is under 100 μV/K in size, so the carriers' own conduction of heat would leave a poor thermoelectric.", "The remaining notes are on the crystal's structure and ground state.", "The ground state's bands, in r²SCAN+rVV10, touch or overlap only slightly, and that functional can close a real gap."]}, "run_times": {"this_property": ["r²SCAN single point, 2 runs (8 atoms): 9 s (36 k-points) and 27 s (392 k-points) on 4 vCPUs (AMD EPYC).", "r²SCAN single point with band energies, 3 runs (8 atoms, 200 k-points): from 18 s (bands at 11 k-points) to 41 s (bands at 100 k-points) on 4 vCPUs (AMD EPYC), summing to 80 s.", "r²SCAN single point with band energies (8 atoms, 200 k-points, bands at 301 k-points): 24 s on 16 vCPUs (AMD EPYC).", "r²SCAN+SOC single point with band energies, 6 runs (8 atoms, 245 k-points): from 22 s (bands at 5 k-points) to 77 s (bands at 78 k-points) on 16 vCPUs, summing to 4.2 min.", "Gaussian-process model of a hybrid's correction to the bands, 4 runs: 1 to 2 s each on 4 vCPUs (AMD EPYC), summing to 7 s.", "HSE06+SOC single point with band energies, 3 runs (8 atoms, 16 k-points, light settings): from 3.7 min (bands at 18 k-points) to 4.3 min (bands at 12 k-points) on 16 vCPUs (AMD EPYC), summing to 12 min.", "BoltzTraP2, band interpolation and Boltzmann transport (8 atoms, 8 bands, 183 irreducible k-points): 10 s on 4 vCPUs (AMD EPYC).", "BoltzTraP2, band interpolation and search for valleys (8 atoms, 8 bands, 183 irreducible k-points): 11 s on 4 vCPUs (AMD EPYC).", "Together these used 4.6 vCPU-hours."]}}